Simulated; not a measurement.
{"formula": "Ca2Nb2O7", "space_group": "Cmc2_1", "property": "Seebeck coefficient against doping and temperature", "of": {"carriers": "holes"}, "method": {"name": "Boltzmann equation at a constant relaxation time, on r²SCAN's bands with spin–orbit coupling", "program": "The DFT code and BoltzTraP2 26.3.1", "known_error": "In our only tests with gaps over 1 eV in r²SCAN, on three oxides and TiCoSb, whose gaps reach 2.2 eV, it fell short of all 14 measured coefficients, typically by a third. Our checks add no k-points between the lines that a note describes, so a value can occasionally be off by several times what they show, above all where many bands cross near an edge, as in a supercell."}, "notes": ["Each mass is that of one parabolic band with as many holes and the same conductivity or Seebeck coefficient.", "While one sign of carrier conducts, the coefficient depends on how the relaxation time changes with energy, and not on its length. The second set of values has scattering in proportion to the density of states, which in doped crystals missed measurements by more, nearly always falling short, and sometimes had the wrong sign.", "Doping only moves the Fermi level in the static crystal's bands, which is crude at 10²¹ per cm³. Phonon drag and polarons are left out, and whether the crystal can be so doped or so heated isn't calculated.", "The remaining notes are on the crystal's structure and ground state.", "In a wide-gap oxide of Ti, V, Nb, Ta, Mo or W, the gap in r²SCAN is typically 0 to 15% below the measured edge of absorption, by our tests."], "caution": "Some of these results are doubtful; see the notes after them.", "structure": {"cell": {"a": 3.879, "b": 26.363, "c": 5.594}, "sites": [["Ca", "4a", 0, 0.0505, 0], ["Ca", "4a", 0, 0.2127, 0.4448], ["Nb", "4a", 0, 0.3388, 0.4875], ["Nb", "4a", 0, 0.4415, 0.0109], ["O", "4a", 0, 0.0452, 0.5534], ["O", "4a", 0, 0.1485, 0.0271], ["O", "4a", 0, 0.2829, 0.6988], ["O", "4a", 0, 0.3007, 0.2139], ["O", "4a", 0, 0.3839, 0.8358], ["O", "4a", 0, 0.4111, 0.339], ["O", "4a", 0, 0.4858, 0.735]], "relaxed_in": "r²SCAN", "starting_structure": "a guess, made by putting other elements into another crystal's structure, and relaxing or resizing it with learned potentials"}, "values": {"net_doping_per_cm3": [1e+18, 1e+19, 1e+20, 1e+21], "seebeck_coefficient_microvolt_per_K": {"300 K": [682, 484, 287, 94], "600 K": [748, 550, 352, 159], "900 K": [799, 600, 403, 210]}, "seebeck_coefficient_with_scattering_by_density_of_states_microvolt_per_K": {"300 K": [647, 449, 256, 73], "600 K": [712, 514, 316, 117], "900 K": [752, 554, 356, 158]}, "seebeck_coefficient_by_axis_microvolt_per_K": {"a": {"300 K": [682, 484, 286, 94], "600 K": [743, 545, 347, 152], "900 K": [789, 591, 393, 199]}, "b": {"300 K": [680, 483, 289, null], "600 K": [null, null, null, null], "900 K": [null, null, null, null]}, "c": {"300 K": [682, 484, 288, 90], "600 K": [752, 553, 355, 165], "900 K": [809, 611, 413, 223]}}, "conductivity_over_relaxation_time_1e18_per_ohm_m_s": {"300 K": [0.01, 0.1, 0.99, 8.7], "600 K": [0.0076, 0.076, 0.75, 6.6], "900 K": [0.0056, 0.056, 0.55, 5.0]}, "conductivity_over_relaxation_time_by_axis_1e18_per_ohm_m_s": {"a": {"300 K": [0.024, 0.24, 2.4, 21], "600 K": [0.018, 0.18, 1.8, 16], "900 K": [0.013, 0.13, 1.3, 11]}, "b": {"300 K": [0.0003, 0.0029, 0.028, null], "600 K": [null, null, null, null], "900 K": [null, null, null, null]}, "c": {"300 K": [0.0055, 0.055, 0.54, 4.9], "600 K": [0.0042, 0.042, 0.42, 3.7], "900 K": [0.0032, 0.032, 0.32, 2.9]}}, "fermi_level_below_the_valence_band_top_eV": {"300 K": [-0.15, -0.09, -0.02, 0.06], "600 K": [-0.35, -0.23, -0.11, 0.03], "900 K": [-0.57, -0.39, -0.21, -0.02]}, "conductivity_mass_in_electron_masses": {"300 K": [2.8, 2.8, 2.9, 3.2], "600 K": [3.7, 3.7, 3.8, 4.3], "900 K": [5.0, 5.0, 5.1, 5.6]}, "seebeck_mass_in_electron_masses": {"300 K": [4.3, 4.3, 4.3, 3.3], "600 K": [3.6, 3.6, 3.6, 3.3], "900 K": [3.5, 3.5, 3.5, 3.5]}, "highest_power_factor_over_relaxation_time_1e10_W_per_m_K2_s": {"300 K": 11, "600 K": 17, "900 K": 22}, "doping_at_that_power_factor_per_cm3": {"300 K": 4e+20, "600 K": 7e+20, "900 K": 1e+21}, "seebeck_coefficient_at_that_power_factor_microvolt_per_K": {"300 K": 177, "600 K": 183, "900 K": 210}, "gap_of_these_bands_eV": 3.45}, "ground_state": {"method": "r²SCAN", "program": "dft", "energy_above_hull_meV_per_atom": 22, "magnetic_order": "none"}, "notes_on_the_results": {"notes": ["The bands have a gap of 3.45 eV, against a gap of 3.45 eV without spin–orbit coupling.", "The sums count the calculated bands' states within 1.2 eV of the band edges, with BoltzTraP2's limit on the Fermi function's argument (fd._FD_XMAX) set to 60. For the second set, our script finds the mean squared velocity at each energy in bins of 0.005 meV, on up to eight randomly shifted k-meshes.", "BoltzTraP2 interpolated the bands from 490 k-points that symmetry leaves distinct, and misses further points near the edges by about 1 meV. The crystal's lattice planes lie up to 13.2 Å apart, so each k-point near a band edge was put on a line of 16 across the zone, at right angles to those planes. As a check, the sums were repeated with lines of half as many, and with a Fourier series that is smoother from one line to the next, each time with other random shifts. That changes the given tables of Seebeck coefficients and conductivities by 4% or less, with a coefficient's size taken as at least 86 μV/K and at most 500. Any that it changes by over 5%, or doesn't give, is null, as is an axis's coefficient wherever its conductivity is. So is any mass or power factor that rests on one, or itself changes by over 10%, or whose best doping isn't settled.", "The values without an axis are for grains of all orientations side by side. It can conduct under 5% as well along b as it does at best, so the coefficient there is of little use.", "The highest power factor is sought among the dopings of 10¹⁷ to 10²¹ per cm³ that give the coefficient the carriers' own sign, and leave the Fermi level within 0.5 eV of the gap. At 900 K it is still rising at one of those limits.", "The remaining notes are on the crystal's structure and ground state.", "The crystal lies 22 meV per atom above another structure of this formula, in space group Pna2_1."]}, "run_times": {"this_property": ["r²SCAN+SOC single point with band energies, 2 runs (22 atoms, 40 k-points): 60 s (bands at 43 k-points) and 71 s (bands at 108 k-points) on 16 vCPUs.", "r²SCAN+SOC single point with band energies, 2 runs (22 atoms, 40 k-points): 2.1 min (bands at 192 k-points) and 3.2 min (bands at 193 k-points) on 16 vCPUs (Intel Xeon).", "BoltzTraP2, band interpolation and Boltzmann transport, 3 runs (22 atoms, 40 bands): from 27 s (274 irreducible k-points) to 43 s (490 irreducible k-points) on 4 vCPUs (AMD EPYC), summing to 1.8 min.", "Together these used 2.1 vCPU-hours."]}}